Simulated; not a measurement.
{"formula": "SrAgAsO4", "space_group": "Cmcm", "property": "point defect", "of": {"defect": "Mo on As's site"}, "method": {"name": "r²SCAN supercell at one k-point, searched from several starting structures in PBEsol, corrected for its size, and set against HSE06's band edges", "program": "VASP 6.6.1, with our DFT code for the band edges and the permittivity, and pydefect 0.10.1 for the correction"}, "notes": ["Charges from +1 to −1 were calculated, in a supercell of 84 atoms whose images lie 9.7 Å apart. There, at one mean-value k-point, away from Γ, VASP relaxed eleven defect structures with PBEsol, and then, with r²SCAN, the best at each charge that the defect held. A relaxation stops, often at its first step in the second functional, once it is predicted to gain under 4 meV more in the first or 8 meV in the second, and that gain is counted. One that runs out of steps may have up to 50 meV left. The size correction (after Kumagai and Oba) uses a static permittivity of 7.4 to 13.7 by axis.", "Where Mo has a partly filled d or f shell, its levels are less sure, since r²SCAN misplaces such a shell.", "The remaining notes are on the crystal's structure and ground state.", "r²SCAN puts Cu's and Ag's filled d levels too high, so such a compound's gap is typically 0.8 to 1.5 eV too narrow, and can close."], "caution": "Some of these results are doubtful; see the notes after them.", "structure": {"cell": {"a": 6.1, "b": 9.677, "c": 7.206}, "sites": [["Ag", "4c", 0, 0.3146, 0.25], ["Sr", "4a", 0, 0, 0], ["As", "4c", 0, 0.647, 0.25], ["O", "8f", 0, 0.2521, 0.5593], ["O", "8g", 0.2231, 0.541, 0.25]], "relaxed_in": "r²SCAN", "starting_structure": "a calculated one, made by putting other elements into a structure from the Materials Project or the Crystallography Open Database and relaxing it with the learned potential PET-OMat"}, "values": {"host_band_gap_eV": 3.12, "stable_charges": [1, 0], "further_charges_may_be_stable": true, "transition_levels": [{"charges": "+1/0", "above_valence_band_eV": 2.6, "below_conduction_band_eV": 0.52, "kind": "electron localised at the defect"}], "formation_energy_with_fermi_level_at_valence_band_top_eV": {"+1": -0.69, "0": 1.92, "-1": 5.43}, "formation_energy_with_fermi_level_in_mid_gap_eV": 0.88, "growth_for_these_energies": {"chemical_potentials_from_elements_at_0_K_eV": {"Mo": -6.58, "As": -2.89}, "in_equilibrium_with": ["the phases into which the crystal would decompose, in its place", "elemental Ag", "solid Sr₃(AsO₄)₂ from the Materials Project", "solid Ag₃AsO₄ (structure by analogy)", "solid SrAs₂O₆ from the Materials Project", "solid SrMoO₄ from the Materials Project"]}, "unpaired_electrons": {"+1": 0, "0": 1}, "capture_of_a_carrier": {"charge_before": 0, "captures": "hole", "zero_phonon_line_eV": 2.6, "relaxation_energy_eV": 0.82, "mean_phonon_energy_meV": 75, "huang_rhys_factor": 11.0, "classical_barrier_to_nonradiative_capture_eV": 0.96, "emission_peak_if_radiative_eV": 1.78, "emission_width_at_300_K_eV": 0.62}}, "ground_state": {"method": "r²SCAN", "program": "our DFT code", "energy_above_hull_meV_per_atom": 37, "magnetic_order": "none"}, "notes_on_the_results": {"notes": ["Aligned by the mean electrostatic potential, HSE06's valence-band top lies 0.83 eV below r²SCAN's, and its conduction-band bottom 0.41 eV above r²SCAN's, whose gap is 1.88 eV with the supercell's settings. Unless it is said below, a deep level stays put while those edges move, so its depth changes by that edge's shift.", "At the level (+1/0) the electron is localised on a single Mo (one with 4 O neighbours). Its energy is taken from the orbital that it fills, in the distorted cell with that orbital empty, since r²SCAN would spread it out, and moves with the conduction-band bottom from r²SCAN to HSE06. It isn't known whether the defect can turn negative, since no starting structure put a second electron into the first one's distortion.", "At a charge of +1, it has 4 O at 1.77 to 1.79 Å, where As had 4 O at 1.69 Å. At a charge of 0 the defect has the localised electron. 64% of its orbital is on one Mo, with 13% in all on two O nearby. The Mo's 4 bonds to O, of 1.77 to 1.79 Å, lengthen by 0.04 Å.", "At a charge of −1 it or the atoms near it can rearrange, but the best such structure that was found misses being stable by 0.39 eV where it comes nearest: it has 4 O at 1.80 to 1.88 Å, where As had 4 O at 1.69 Å, and 2 O atoms have moved 0.7 Å off their sites.", "By these energies the crystal can't form from O₂ at 1000 K and 1 bar (−1.10 eV for O), so, of the growths that its competing phases allow, the one that needs the least of that gas is taken, whether or not it is the best. These energies put the crystal 37 meV per atom above its competing phases of other formulas, so it is taken as level with them, which narrows the chemical potentials' range or fixes them.", "At a charge of 0 the defect can capture a hole from the valence-band top, which frees 2.60 eV. The atoms then move, by 2.7 amu^½ Å in mass-weighted distance, and give 0.82 eV to phonons, so the emission peaks at 1.78 eV. Of that relaxation, 0.33 eV is the correction for the cell's size, mostly for the ions' polarisation beyond it. The motion and its forces are only those within the cell. By the forces that set off that motion, the phonons' mean energy is 75 meV, and so the Huang–Rhys factor is 11. That makes the band 0.59 eV wide at half its height in the cold, and 0.62 eV at 300 K. The two states' parabolas cross 0.96 eV up, which is the classical barrier to capture without light. Any error in HSE06's gap passes into these energies. Stiff modes rule the phonons' mean energy, so the Huang–Rhys factor is a lower bound. This isn't the light of a transition within Mo's own d or f shells, which wasn't calculated. The hole is taken from its band's edge, though by this method it first traps itself in this crystal, by 0.76 eV, which would lower the zero-phonon line by as much. In our tests in GaN, this method's emission peaks were 0.15 to 0.9 eV too low.", "With the Fermi level less than 0.69 eV above the valence-band top its energy is below zero, so it would form until it had pushed the Fermi level back.", "Only the nearest neighbours are listed, so longer bonds may be left out. HSE06 often makes so wide a gap too narrow, by a few tenths of an eV or, in the widest, by over 2 eV, so levels may lie further from one edge or both than is given, and one just inside the true gap may be missed. The edges' error also passes into the formation energies of charged states, and of those with a shallow or localised carrier."], "on_the_method": {"known_error": "Twenty donors' levels were 0.15 eV from measured ones on average, but the seven deeper than 0.1 eV were 0.4 off and the worst 1.4; formation energies were 0.5 eV off for Schottky and Frenkel pairs, nearly all in halides, and a like calculation of neutral oxygen vacancies was 0.8 eV off."}}, "run_times": {"this_property": ["Our DFT code, r²SCAN single point (14 atoms, 48 k-points): 7 s on 4 vCPUs (Intel Xeon).", "Our DFT code, HSE06 single point with band energies (14 atoms, 48 k-points, bands at 3 k-points): 52 s on 16 vCPUs (AMD EPYC).", "Our DFT code, r²SCAN single point with band energies (14 atoms, 90 k-points, bands at 4 k-points): 12 s on 4 vCPUs (Intel Xeon).", "Our DFT code, r²SCAN DFPT Γ-point phonons, permittivity and Born charges with their ground state (14 atoms, 72 k-points, further k-points of its own for the field's response): 6.0 min on 4 vCPUs (AMD EPYC 7R43).", "pydefect, finite-size charge corrections, 15 runs: 2 to 5 s each on 4 vCPUs, summing to 48 s.", "Its runs, timed or not, include those on the perfect crystal, and any on an element, but not those behind its hull of competing phases."]}}